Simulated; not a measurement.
{"formula": "Na10CaSn12", "space_group": "I-43m", "property": "refractive index and optical absorption", "method": {"name": "r²SCAN by independent particles, moved to HSE06's gap, without excitons, local fields, phonons or spin–orbit coupling", "program": "dft", "known_error": "In our tests on 54 crystals with direct gaps over 1.2 eV, it missed the refractive index measured below the gap by 3% on average, while Abbe numbers were about a quarter too high, and absorption near the edge was often only half the measured."}, "notes": ["The onsets share the error of HSE06's gap. In our tests on 150 semiconductors to which it gave 1 to 4 eV, HSE06 missed the measured gap by 0.3 eV on average, and was up to about 1 eV too narrow in ionic ones.", "Coordinates of k are in the reciprocal axes of the conventional cell."], "caution": "Some of these results are doubtful; see the notes after them.", "values": {"refractive_index_at_long_wavelengths": 3.82, "electronic_permittivity": 14.6, "refractive_index_at_589_nm": 4.85, "abbe_number": null, "onset_of_direct_absorption_at_1_per_μm_eV": 1.05, "onset_above_band_gap_eV": 0.02, "onset_of_direct_absorption_at_10_per_μm_eV": 1.34, "direct_absorption_at_589_nm_per_μm": 37, "efficiency_of_an_ideal_solar_cell_0.5_μm_thick_by_direct_absorption_percent": 31.0}, "structure": {"cell": {"a": 11.211}, "sites": [["Na", "8c", 0.1937, 0.1937, 0.1937], ["Na", "12d", 0.25, 0.5, 0], ["Ca", "2a", 0, 0, 0], ["Sn", "24g", 0.091, 0.091, 0.7212]], "relaxed_in": "r²SCAN", "starting_structure": "a measured one from the Crystallography Open Database"}, "ground_state": {"method": "r²SCAN", "program": "dft", "energy_above_hull_meV_per_atom": 0, "magnetic_order": "none"}, "notes_on_the_results": {"notes": ["Every transition is moved up by 0.09 eV, which makes the least direct gap 1.04 eV, as in HSE06. That is also its band gap, to within 0.02 eV.", "The transition across r²SCAN's least direct gap, at a point near k = (0.5, 0.5, 0.17), is weak: its Kane energy 2|p|²/m is 0.38 eV, as a mean over polarisations. The first transition at that point whose mean Kane energy is 1 eV or more lies 0.83 eV higher.", "Up to 8 eV, the mean ε₂, smoothed by 0.1 eV, has a peak of 25 at 2.5 eV.", "Light of 589 nm lies above the direct gap, so the index there is the real part of a complex one, which we haven't tested and which can change fast with the wavelength. The index doesn't rise from 656 nm to 486, where it is 4.72 and 4.17, so it has no Abbe number.", "Sunlight (AM1.5G) offers 46.5 mA/cm² above the band gap of 1.03 eV, of which a film 500 nm thick on a mirror, with no reflection at its front, absorbs 45.5. With only the radiative loss of a perfect absorber with that gap, a film's efficiency would be 31.0%.", "The remaining notes are on the crystal's structure and ground state.", "At its size, the gap in r²SCAN is typically 20 to 40% too narrow, by our tests, and can be under half the real one."]}, "run_times": {"this_property": ["HSE06 single point with band energies (23 atoms, 3×3×3 k-mesh, bands at 4 k-points): 40 s on 32 vCPUs (AMD EPYC).", "r²SCAN single point with independent-particle optics (23 atoms, 4×4×4 k-mesh, 262 bands, k·p interpolation between the k-points): 2.2 min on 4 vCPUs (AMD EPYC).", "r²SCAN single point with independent-particle optics (23 atoms, 4×4×4 k-mesh, 1 k-point for the optics, 42 empty bands): 51 s on 4 vCPUs (AMD EPYC).", "Together these used 34 vCPU-minutes."]}}